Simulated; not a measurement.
{"formula": "BaCoNb2O8", "space_group": "P-1", "property": "lattice thermal conductivity", "of": {"temperature_K": 600}, "method": {"name": "the phonons' Boltzmann equation with three-phonon, four-phonon and isotope scattering but none by spins, and wave-like tunnelling between branches, on forces from r²SCAN+U", "program": "The DFT code, phono3py 4.13 and FourPhonon 1.3, with our own scripts for the force constants", "known_error": "In our test of r²SCAN near 300 K on 7 crystals with such strongly damped phonons, it was typically a factor of 1.4 from the measured value, and mostly too low. None of those was a metal or a magnet, or held hydrogen."}, "notes": ["The crystal is taken as perfectly ordered, and any mixing of its elements on one kind of site, as in a solid solution, would usually lower the conductivity, and greatly if their masses differ widely.", "The conductivity is a mean over directions, for the perfect lattice as it is at 0 K, whether or not that survives to this temperature.", "The force constants were fitted to the forces in 70 randomly displaced supercells, with Born charges found by perturbation theory with PBEsol+U, on the crystal as relaxed in that, with a U of 3.32 eV on Co.", "The forces are those of the antiferromagnetic state that was calculated, at 0 K. Heat that the spins carry is left out, and so is their scattering of phonons. That scattering would lower the lattice's part, above all where the spins are disordered. In our test at 300 K, MnF₂, MnO and MnTe, and NiO and Fe₂O₃ with a U, came out at 0.7 to 1.4 times their measured conductivities, but Cr₂O₃ at 3.4 times.", "The strongest bonds set the cubic forces' share, which says little of a loosely held atom.", "The carriers' medians are weighted by the heat that each mode carries, and that of the free path needn't be the product of the other two. These medians follow whichever modes still carry the heat, so more scattering can raise them.", "The carriers' speed along a direction is only its part that way, and the figures that name no direction are of the mean.", "Branches are counted from the lowest at each wavevector.", "The phonons' mesh has 693 wavevectors, and a listed mode's share of the heat is that of all its equivalent wavevectors together. The modes nearest Γ also stand for the longer waves that the mesh misses, so their shares, and those of the lowest frequencies, depend on the mesh. The four-phonon rates are sampled at random, so the lifetime and share of a mode that is scattered mostly that way can be far off.", "Tunnelling between branches is in the conductivity, and is left out of the shares of the heat and of the medians.", "An element's sites are numbered in the order in which the structure lists them.", "The heat capacity and the diffusivity too are the vibrations' alone.", "Wavevectors q are in the reciprocal axes of the conventional cell.", "The remaining notes are on the crystal's structure and ground state.", "In our tests on oxides, the gap in r²SCAN with a U missed measured ones by 0.5 eV on average, and was about as often too wide as too narrow.", "r²SCAN+U can choose the wrong magnetic order, or give one to a crystal that really has none."], "caution": "Some of these results are doubtful; see the notes after them.", "values": {"conductivity_W_per_m_K": 1.1, "conductivity_by_axis_W_per_m_K": {"a": 1.1, "b": 1.5, "c": 0.89}, "principal_conductivities_W_per_m_K": [0.71, 1.1, 1.5], "isotopically_pure_conductivity_W_per_m_K": 1.1, "conductivity_in_100_nm_grains_W_per_m_K": 1.1, "conductivity_by_axis_within_one_100_nm_grain_W_per_m_K": {"a": 1.0, "b": 1.5, "c": 0.83}, "frequency_below_which_heat_is_carried_in_100_nm_grains_cm-1": {"50%": 78, "90%": 632}, "percent_of_heat_by_the_lowest_three_branches_in_100_nm_grains": 48, "lattice_thermal_diffusivity_mm2_per_s": 0.43, "isochoric_heat_capacity_MJ_per_m3_K": 2.6, "heat_carriers": {"median_free_path_nm": 1.6, "median_speed_km_per_s": 2.2, "median_lifetime_ps": 0.81, "percent_of_heat_capacity_that_carries_half_the_heat": 2.5}, "heat_carriers_along_the_best_direction": {"median_speed_km_per_s": 1.8, "median_lifetime_ps": 0.51, "percent_of_heat_capacity_that_carries_half_the_heat": 2.5}, "heat_carriers_along_the_worst_direction": {"median_speed_km_per_s": 1.3, "median_lifetime_ps": 1.1, "percent_of_heat_capacity_that_carries_half_the_heat": 0.74}, "frequency_below_which_heat_is_carried_cm-1": {"50%": 65, "90%": 622}, "percent_of_heat_by_frequency_cm-1": {"0 to 100": 59, "100 to 200": 6, "200 to 300": 9, "300 to 400": 4, "400 to 500": 5, "500 to 600": 6, "600 to 700": 5, "700 to 800": 4, "over 800": 2}, "percent_of_heat_by_branch": {"1": 15, "2": 20, "3": 17, "4": 3, "5": 4, "6": 2, "7 to 36": 39}, "modes_that_carry_the_most_heat": [{"branch": 3, "at": "q = (0, 0, 1/7)", "equivalent_wavevectors": 2, "frequency_cm-1": 30, "speed_km_per_s": 4.6, "lifetime_ps": 8.9, "percent_of_heat": 3.2}, {"branch": 2, "at": "q = (1/11, 0, 0)", "equivalent_wavevectors": 2, "frequency_cm-1": 21, "speed_km_per_s": 2.9, "lifetime_ps": 16, "percent_of_heat": 2.3}, {"branch": 3, "at": "q = (0, 1/9, 0)", "equivalent_wavevectors": 2, "frequency_cm-1": 42, "speed_km_per_s": 4.8, "lifetime_ps": 5.2, "percent_of_heat": 2.2}, {"branch": 3, "at": "q = (1/11, 0, 0)", "equivalent_wavevectors": 2, "frequency_cm-1": 26, "speed_km_per_s": 4.2, "lifetime_ps": 6.5, "percent_of_heat": 2.0}, {"branch": 2, "at": "q = (0, 1/9, 0)", "equivalent_wavevectors": 2, "frequency_cm-1": 21, "speed_km_per_s": 2.6, "lifetime_ps": 13, "percent_of_heat": 1.7}, {"branch": 2, "at": "q = (1/11, 1/9, 0)", "equivalent_wavevectors": 2, "frequency_cm-1": 23, "speed_km_per_s": 3.3, "lifetime_ps": 7.1, "percent_of_heat": 1.5}, {"branch": 3, "at": "q = (1/11, 1/9, 0)", "equivalent_wavevectors": 2, "frequency_cm-1": 39, "speed_km_per_s": 4.7, "lifetime_ps": 3.5, "percent_of_heat": 1.4}, {"branch": 2, "at": "q = (1/11, 0, −1/7)", "equivalent_wavevectors": 2, "frequency_cm-1": 26, "speed_km_per_s": 3.1, "lifetime_ps": 9.2, "percent_of_heat": 1.3}], "heat_capacity_weighted_anharmonic_linewidth_percent_of_frequency": 7.7, "cubic_forces_at_classical_thermal_displacements_percent_of_harmonic": 21, "four_phonon_percent_of_heat_carrying_phonons_scattering": 24, "tunnelling_percent_of_conductivity": 38}, "structure": {"cell": {"a": 4.931, "b": 5.415, "c": 7.437, "alpha": 81.2, "beta": 84.14, "gamma": 63.69}, "sites": [["Ba", "1a", 0, 0, 0], ["Co", "1b", 0, 0, 0.5], ["Nb", "2i", 0.2728, 0.4334, 0.6568], ["O", "2i", 0.0208, 0.2562, 0.6357], ["O", "2i", 0.0503, 0.208, 0.2929], ["O", "2i", 0.4089, 0.7445, 0.5296], ["O", "2i", 0.4096, 0.2982, 0.8791]], "relaxed_in": "r²SCAN+U (U = 2.3 eV on Co)", "starting_structure": "a calculated one from the Alexandria database"}, "ground_state": {"method": "r²SCAN+U", "program": "dft", "energy_above_hull_meV_per_atom": 147, "magnetic_order": "antiferromagnetic", "kind_of_order_is_decided_in_this_method": false}, "notes_on_the_results": {"notes": ["The direction of the lowest principal value lies 36° from the normal to a and b.", "The conductivity would be 25% higher without four-phonon scattering, and unchanged in the relaxation-time approximation.", "Our own correction for the longest sound waves, which phono3py's mesh samples poorly, gives 7% of the conductivity.", "The grains' walls are taken to scatter every phonon. The conductivity in grains includes 0.42 W/(m K) of tunnelling, which was calculated again with the walls' scattering added to the modes' widths. The values by axis within one grain include tunnelling.", "Tunnelling isn't calculated again for the mean values without four-phonon scattering and with one isotope of each element, but is held at 0.42 W/(m K).", "By the fitted force constants, the lowest optical mode at Γ is 66 cm⁻¹, with 72% of its kinetic energy on Ba and 13% on Nb; and the lowest mode of the waves that double the cell, at q = (0, 1/2, 0), is 22 cm⁻¹, with 61% of its kinetic energy on Ba and 29% on O (17% on O4). Under 40 cm⁻¹ the fit can be off by tens of cm⁻¹, and can hide a weak instability. A mode can be low because its atoms are heavy, so these shares needn't show which atom is held most loosely.", "At 600 K its phonons are strongly damped. Heat then also shifts their frequencies, which is left out, and can change the value by a third or more.", "A separate calculation of its harmonic spectrum, by frozen waves, found no imaginary mode at its own wavevectors.", "The remaining notes are on the crystal's structure and ground state.", "The magnetic order is undecided, since the lowest states are too close to rank with confidence.", "The gap depends on the order: in r²SCAN+U and on the same k-points, another state, with a net moment of 1.0 μB per formula unit, has a gap that is 0.12 eV narrower."]}, "run_times": {"this_property": ["Drawing of randomly displaced supercells: 2 s on 4 vCPUs (AMD EPYC).", "r²SCAN+U single point, 74 runs (spin-polarised): from 57 s (96 atoms, 3 k-points) to 6.7 min (120 atoms, 9 k-points) on 16 vCPUs (Intel Xeon), summing to 3.3 h.", "PBEsol+U single point, 3 runs (24 atoms, spin-polarised): from 18 s (36 k-points) to 60 s (140 k-points) on 16 vCPUs (Intel Xeon), summing to 1.7 min.", "PBEsol+U single point, 2 runs (24 atoms, 24 k-points, spin-polarised, light settings): 25 to 37 s each on 4 vCPUs (Intel Xeon).", "PBEsol+U search for the lowest filling of the orbitals, 2 runs (24 atoms, 12 k-points, spin-polarised, light settings): 18 s to 2.4 min each on 4 vCPUs (Intel Xeon).", "PBEsol+U relaxation (24 atoms, 36 k-points, spin-polarised, 7 steps): 32 s on 16 vCPUs (Intel Xeon).", "PBEsol+U single point with band energies, 3 runs (24 atoms, 140 k-points, spin-polarised): from 73 s (bands at 151 k-points) to 82 s (bands at 15 k-points) on 16 vCPUs (Intel Xeon), summing to 4.0 min.", "PBEsol+U DFPT permittivity and Born charges with their ground state (24 atoms, 80 k-points, further k-points of its own for the field's response, spin-polarised): 8.1 min on 16 vCPUs (Intel Xeon).", "phono3py and FourPhonon, phonon Boltzmann transport with three-phonon scattering and randomly sampled four-phonon processes, after a fit of force constants to given forces (12 atoms, 693 three-phonon q-points): 6.7 min on 16 vCPUs (AMD EPYC).", "Together these used 59 vCPU-hours."]}}